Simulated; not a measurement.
{"formula": "La2Pt3GaSn4", "space_group": "P-4m2", "property": "electric field gradients and quadrupole couplings", "method": {"name": "r²SCAN", "program": "dft", "known_error": "These runs use's own PAW data, which differ from the ground state's."}, "notes": ["The gradients are for atoms at rest. Vzz is the tensor's principal value of largest size. A coupling is the size of eQVzz/h, for the isotope's tabulated quadrupole moment Q (Stone, IAEA, INDC(NDS)-0833, 2021). A site's number counts its element's sites in the structure's order.", "Spin–orbit coupling is left out, which can move the gradients at and beside Pt and Sn. In our tests it moved some heavy elements' by next to nothing, and Bi's in Bi₂Se₃ by over half.", "The remaining notes are on the crystal's structure and ground state.", "r²SCAN puts grey tin, the reference for Sn, about 0.1 eV per atom too far below white tin, the metal (against the real difference in Mehl et al., arXiv:2010.07168). So a metal's formation energy can be about 0.1 eV too high for each Sn atom, as our fit to measured intermetallics also finds, with a wide scatter. That changes its energy above the hull only where elemental Sn is a competing phase."], "caution": "Some of these results are doubtful; see the notes after them.", "values": {"sites": {"La": {"Vzz_1e21_V_per_m2": -4.57, "asymmetry": 0.87, "isotope": "139La", "quadrupole_coupling_size_MHz": 22.8, "highest_NQR_line_MHz": 4.48}, "Pt1": {"Vzz_1e21_V_per_m2": -16.2, "asymmetry": 0.0, "Vzz_axis": "along c"}, "Pt2": {"Vzz_1e21_V_per_m2": -3.43, "asymmetry": 0.48, "Vzz_axis": "along c (towards a neighbouring Sn)"}, "Ga": {"Vzz_1e21_V_per_m2": -8.65, "asymmetry": 0.0, "isotope": "69Ga", "quadrupole_coupling_size_MHz": 35.8, "highest_NQR_line_MHz": 17.9}, "Sn1": {"Vzz_1e21_V_per_m2": -10.5, "asymmetry": 0.0}, "Sn2": {"Vzz_1e21_V_per_m2": -10.3, "asymmetry": 0.0}, "Sn3": {"Vzz_1e21_V_per_m2": 10.1, "asymmetry": 0.28}}}, "structure": {"cell": {"a": 4.625, "c": 10.749}, "sites": [["La", "2g", 0, 0.5, 0.2436], ["Pt", "1a", 0, 0, 0], ["Pt", "2g", 0, 0.5, 0.6249], ["Ga", "1b", 0.5, 0.5, 0], ["Sn", "1c", 0.5, 0.5, 0.5], ["Sn", "1d", 0, 0, 0.5], ["Sn", "2g", 0, 0.5, 0.867]], "relaxed_in": "r²SCAN", "starting_structure": "a calculated one from the Alexandria database"}, "ground_state": {"method": "r²SCAN", "program": "dft", "energy_above_hull_meV_per_atom": 48, "magnetic_order": "none"}, "notes_on_the_results": {"notes": ["At Pt2, a coarser mesh of k-points changes the gradient by 9%.", "By Löwdin's projections in the DFT code, Pt1's d orbitals hold 9.10 electrons, and dxy + dx²−y² − (dxz + dyz)/2 − dz² is +0.01, with z along the axis of Vzz; Pt2's d orbitals hold 9.06 electrons, and dxy + dx²−y² − (dxz + dyz)/2 − dz² is −0.05, with z along the axis of Vzz. These counts move charge from anions to cations, so they compare only between sites with like neighbours, and to about 0.03 electron. A positive imbalance makes Vzz more positive, but uneven p orbitals, which aren't counted, often outweigh it.", "The gradient at Pt1 and Pt2 is what is left of large parts that cancel.", "At La, Ga, Sn1, Sn2 and Sn3, a coarser mesh of k-points may change the gradient by up to a quarter, or by 0.04 × 10²¹ V/m² where it is small.", "We haven't compared a gradient at Pt1 and Pt2 with measurement, so the known error doesn't cover it.", "Where the asymmetry is near 1, Vzz's sign and axis say little."]}, "run_times": {"this_property": ["r²SCAN single point with electric field gradients (10 atoms, 1,690 k-points): 90 s on 4 vCPUs (Intel Xeon).", "r²SCAN single point with electric field gradients on a coarser k-mesh as a check (10 atoms, 784 k-points): 1.7 min on 4 vCPUs (Intel Xeon).", "r²SCAN single point (10 atoms, 384 k-points): 44 s on 4 vCPUs (AMD EPYC).", "Together these used 16 vCPU-minutes."]}}